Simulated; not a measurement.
{"formula": "Ba5Ga", "space_group": "P4/mmm", "property": "magnetic moments under pressure", "method": {"name": "r²SCAN, from cells of slightly less and more volume with the shape and atoms relaxed, at 0 K", "program": "dft", "known_error": "In our tests of r²SCAN on three strongly magnetic metals, the net moment's fall with pressure was within 12% of the measured one in two of them, but three times too small in YFe₂, and in 29 crystals whose d ln m/d ln V was 1 or more, another meta-GGA found no magnetic order in half, and typically differed by a factor of two in the rest."}, "caution": "The crystal's structure or ground state is in some doubt; see the notes after the results.", "structure": {"cell": {"a": 4.191, "c": 18.853}, "sites": [["Ba", "1a", 0, 0, 0], ["Ba", "2g", 0, 0, 0.3996], ["Ba", "2h", 0.5, 0.5, 0.1966], ["Ga", "1d", 0.5, 0.5, 0.5]], "relaxed_in": "r²SCAN", "starting_structure": "a calculated one from the Alexandria database"}, "values": {"log_moment_slope_with_log_volume": 0.13, "hydrostatic_bulk_modulus_GPa": 11.7}, "ground_state": {"method": "r²SCAN", "program": "dft", "energy_above_hull_meV_per_atom": 7, "magnetic_order": "antiferromagnetic"}, "notes_on_the_results": {"notes": ["With 2% less and more volume (steps of 0.02 in ln V), and the shape and atoms relaxed, in the same magnetic order, the pressure changes by +0.24 and −0.23 GPa, which is a bulk modulus of 11.7 GPa. Each 1% of volume changes a by 0.32% and c by 0.35%.", "The integral of the spin density's size, which is 0.47 μB per atom, changes by −0.30% when squeezed and by +0.22% when stretched, so d ln m/d ln V is 0.13.", "The remaining notes are on the crystal's structure and ground state.", "DFT often gives a metal weak moments that the real one lacks, so this one's may not be real."]}, "run_times": {"this_property": ["r²SCAN relaxation in a fixed cell, 5 runs (12 atoms, 144 k-points, spin-polarised): from 26 s (1 step) to 43 s (3 steps) on 16 vCPUs (AMD EPYC), summing to 2.9 min."]}}